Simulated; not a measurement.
{"formula": "Cu2MnSnS4", "space_group": "I-42m", "property": "core-level binding energy in X-ray photoemission", "of": {"line": "Cu 2p3/2"}, "method": {"name": "HSE06 without the valence electrons' spin–orbit coupling, with a core electron taken out of one atom in a supercell of 48 atoms, and the valence electrons relaxed (ΔSCF)", "program": "dft", "known_error": "In our tests without moments, this calculation in HSE06 put 15 measured lines of elements past Ti too low by 0.4 to 2.8 eV, so only differences between one element's crystals should be set against measurements."}, "notes": ["The spins were started in the crystal's antiferromagnetic order.", "Counted from the valence band's top, an energy tells as much of that top as of the atom's charge, and a spectrum that is counted from the Fermi level would lie higher.", "The energies are the calculation's own, with no measured line to set their scale. In the supercell, the DFT code's search for a lower state of the electrons was off. Satellites, vibrations and surfaces are left out.", "The remaining notes are on the crystal's structure and ground state.", "r²SCAN can choose the wrong magnetic order, or give one to a crystal that really has none."], "caution": "The crystal's structure or ground state is in some doubt; see the notes after the results.", "structure": {"cell": {"a": 5.485, "c": 10.806}, "sites": [["Cu", "4d", 0, 0.5, 0.25], ["Mn", "2a", 0, 0, 0], ["Sn", "2b", 0, 0, 0.5], ["S", "8i", 0.2482, 0.2482, 0.1349]], "relaxed_in": "r²SCAN", "starting_structure": "a calculated one from the Materials Project"}, "values": {"binding_energy_from_the_valence_band_top_eV": 929.39, "counted_from": "the valence band's top"}, "ground_state": {"method": "r²SCAN", "program": "dft", "energy_above_hull_meV_per_atom": 8, "magnetic_order": "antiferromagnetic"}, "notes_on_the_results": {"notes": ["The same calculation in plain r²SCAN gives 935.37 eV. Part of that difference is the core's own, and alike in all of the element's crystals.", "The hole leaves the supercell charged. The DFT code adds 0.19 eV for its periodic images, with the electrons' permittivity of 10.6 to 11.8 that it gives in PBEsol+U.", "The remaining notes are on the crystal's structure and ground state.", "Without a U, the gap in r²SCAN of a compound with moments on an open d shell can be several times too narrow."]}, "run_times": {"this_property": ["HSE06 single point (16 atoms, 24 k-points, spin-polarised): 60 s on 16 vCPUs (AMD EPYC).", "PBEsol+U DFPT permittivity and Born charges with their ground state (16 atoms, 120 k-points, 240-point k-mesh for the density and further k-points of its own for the field's response, spin-polarised): 3.8 min on 32 vCPUs (AMD EPYC).", "pydefect, image-charge correction: 2 s on 4 vCPUs (Intel Xeon).", "HSE06 ΔSCF core-level binding energy from a ground state and a core-hole run (48 atoms, 8 k-points, spin-polarised): 60 min on 32 vCPUs (Intel Xeon).", "r²SCAN single point (16 atoms, 24 k-points, spin-polarised): 17 s on 4 vCPUs (AMD EPYC).", "r²SCAN ΔSCF core-level binding energy from a ground state and a core-hole run (48 atoms, 8 k-points, spin-polarised): 3.4 min on 16 vCPUs (AMD EPYC).", "Together these used 35 vCPU-hours."]}}